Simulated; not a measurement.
{"formula": "Bi4Si3O12", "space_group": "I-43d", "property": "the elastic constants, and the bulk, shear and Young's moduli", "method": {"name": "small strains, starting from the crystal as relaxed in PBEsol", "program": "our DFT code", "run_in": "PBEsol", "as_run": ["Our DFT code strained the relaxed crystal, in PBEsol."], "in_general": "The cell is strained slightly along each independent direction, its atoms are relaxed, and the elastic constants are read from the stresses, in the ground state's own method and magnetic order. The moduli are Hill's means for a dense polycrystal at 0 K. They say how a perfect crystal gives at first, and nothing of when it yields or breaks. Our DFT code, VASP or ABINIT gives the forces and stresses, and our own scripts fit the constants to them. Outside our DFT code they also relax the atoms, and they correct VASP's stress for its cutoff."}, "notes": ["Our DFT code strained the relaxed crystal, in PBEsol."], "structure": {"cell": {"a": 10.281}, "sites": [["Bi", "16c", 0.0823, 0.0823, 0.0823], ["Si", "12a", 0.375, 0, 0.25], ["O", "48e", 0.0386, 0.1194, 0.6893]], "relaxed_in": "PBEsol", "starting_structure": "a measured one from the Crystallography Open Database"}, "values": {"bulk_modulus_in_GPa": 65, "shear_modulus_in_GPa": 53, "Young's_modulus_in_GPa": 125}, "notes_on_the_results": {"notes": ["Elastic constants in GPa (atoms relaxed under strains of about 1%): C₁₁ = 141, C₁₂ = 27.0, C₄₄ = 50.4.", "A polycrystal, by Hill's mean: bulk modulus 65.1 GPa, shear modulus 53.0 GPa, Young's modulus 125 GPa, Poisson's ratio 0.18."]}, "run_times": {"this_calculation": ["Our DFT code, PBEsol relaxation in a fixed cell for the elastic constants, 3 runs (38 atoms, 32 k-points): from 6 s (1 step) to 90 s (6 steps) on 16 vCPUs, summing to 2.4 min."]}}